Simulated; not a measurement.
{"formula": "Ti3NbZn4", "space_group": "Pmmm", "property": "relaxed structure and formation energy", "method": {"name": "r²SCAN", "program": "dft", "known_error": "On alloys and other crystals with few anions or none in our tests, it missed measured formation enthalpies by 0.05 eV per atom and volumes by 1.5% on average. Its competing phases and elements may have used any of our builds. Put on one zero, their energies agreed within 0.13 meV per atom in nine of ten, but about one magnetic run in fifty ended in another state."}, "notes": ["DFT took every step of the relaxation. No distortion of lower symmetry was looked for, except any that an order of spins or orbitals brings, so the crystal may be unstable against one.", "The hull is built from a list of measured and predicted phases of these elements, in the same method. Most of those were relaxed by a learned potential and then loosely by DFT, which in a few left the potential's cell as it was.", "In our tests the cohesive energies of 22 transition metals missed by 0.4 eV per atom on average, and a compound carries its elements' errors in proportion.", "The states at the Fermi level are averaged over about 0.1 eV.", "A label such as Ti1 counts that element's sites, in the structure's order.", "The formation energy is relative to ω-Ti (lower in r²SCAN than its usual form), bcc Nb and hcp Zn.", "Our list of phases has no other structure of this formula, so none was compared."], "caution": "Some of these results are doubtful; see the notes after them.", "structure": {"cell": {"a": 2.998, "b": 4.54, "c": 9.066}, "sites": [["Ti", "1a", 0, 0, 0], ["Ti", "2r", 0, 0.5, 0.252], ["Nb", "1c", 0, 0, 0.5], ["Zn", "1f", 0.5, 0.5, 0], ["Zn", "1h", 0.5, 0.5, 0.5], ["Zn", "2s", 0.5, 0, 0.2436]], "relaxed_in": "r²SCAN", "before_relaxation": {"source": "a calculated one from the Alexandria database", "space_group": "Pmmm", "cell": {"a": 3.004, "b": 4.583, "c": 9.155}, "sites": [["Ti", "1a", 0, 0, 0], ["Ti", "2r", 0, 0.5, 0.2518], ["Nb", "1c", 0, 0, 0.5], ["Zn", "1f", 0.5, 0.5, 0], ["Zn", "1h", 0.5, 0.5, 0.5], ["Zn", "2s", 0.5, 0, 0.2437]]}}, "values": {"formation_energy_eV_per_atom": -0.162, "energy_above_hull_meV_per_atom": 82, "cohesive_energy_eV_per_atom": 3.46, "band_gap_eV": 0.0, "states_at_fermi_level_per_eV_per_atom": 0.47, "unenhanced_sommerfeld_coefficient_mJ_per_K2_per_mol_of_atoms": 1.11, "density_g_per_cm3": 6.7, "volume_Å3_per_atom": 15.42, "magnetic_order": "antiferromagnetic", "kind_of_order_is_decided_in_this_method": true, "net_moment_μB_per_formula_unit": 0.0, "dimensions_of_bonding": 3, "is_polar": false, "nearest_neighbours_Å": {"Ti–Zn": 2.67, "Nb–Zn": 2.72}, "neighbours": {"Ti1": "8 Zn (4 at 2.67 and 4 at 2.72 Å) and 6 Ti (2 at 3.00 and 4 at 3.22 Å)", "Ti2": "8 Zn (2 at 2.70, 4 at 2.72 and 2 at 2.73 Å), 4 Ti (2 at 3.00 and 2 at 3.22 Å) and 2 Nb at 3.19 Å", "Nb": "8 Zn (4 at 2.72 and 4 at 2.77 Å), 2 Nb at 3.00 Å and 4 Ti at 3.19 Å", "Zn1": "8 Ti (4 at 2.72 and 4 at 2.73 Å) and 6 Zn (2 at 3.00 and 4 at 3.17 Å)", "Zn2": "4 Ti at 2.70 Å, 4 Nb at 2.72 Å and 2 Zn at 3.00 Å", "Zn3": "6 Ti (2 at 2.67 and 4 at 2.72 Å), 2 Nb at 2.77 Å and 6 Zn (2 at 3.00, 2 at 3.17 and 2 at 3.25 Å)"}, "lowest_mixture_of_other_formulas": [{"formula": "TiZn", "space_group": "P4/mmm", "share_of_atoms": 0.75, "formation_energy_eV_per_atom": -0.263, "structure_is_by_analogy": true}, {"formula": "Nb6Zn7", "space_group": "R-3m", "share_of_atoms": 0.232, "formation_energy_eV_per_atom": -0.204, "structure_is_from": "the Materials Project"}, {"formula": "Nb", "share_of_atoms": 0.018}], "energy_above_that_mixture_meV_per_atom": 82, "lower_form_from_a_second_start": {"space_group": "Pmmm", "cell": {"a": 3.897, "b": 3.981, "c": 7.955}, "sites": [["Ti", "1a", 0, 0, 0], ["Ti", "2r", 0, 0.5, 0.25], ["Nb", "1c", 0, 0, 0.5], ["Zn", "1f", 0.5, 0.5, 0], ["Zn", "1h", 0.5, 0.5, 0.5], ["Zn", "2s", 0.5, 0, 0.2476]]}}, "notes_on_the_results": {"notes": ["Started from a learned potential's guess instead, DFT relaxes the crystal into another form, with space group Pmmm and 15.43 Å³ per atom, which is 64 meV per atom lower, and which the energy above the hull doesn't count. That form is antiferromagnetic, with moments of up to 0.78 μB within atomic spheres.", "Neighbours in that form: Ti1 has 8 Zn (4 at 2.77 and 4 at 2.79 Å) and 4 Ti at 2.81 Å [cuboctahedron]. Ti2 has 8 Zn (4 at 2.78 and 4 at 2.79 Å), 2 Ti at 2.81 Å and 2 Nb at 2.81 Å [cuboctahedron]. Nb has 8 Zn (4 at 2.79 and 4 at 2.80 Å) and 4 Ti at 2.81 Å [cuboctahedron]. Zn1 has 8 Ti (4 at 2.78 and 4 at 2.79 Å) and 4 Zn at 2.80 Å [cuboctahedron]. Zn2 has 4 Ti at 2.78 Å, 4 Nb at 2.79 Å and 4 Zn at 2.83 Å [cuboctahedron]. Zn3 has 6 Ti (2 at 2.77 and 4 at 2.79 Å), 2 Nb at 2.80 Å and 4 Zn (2 at 2.80 and 2 at 2.83 Å) [cuboctahedron]. The shortest Nb–Nb distance is 3.90 Å.", "The other values and the later notes are of the crystal, and not of that form.", "DFT often gives a metal weak moments that the real one lacks, so this one's may not be real."]}, "run_times": {"relaxation_and_ground_state": ["The learned potential PET-MAD, first guess at the structure, which DFT may not use (8 atoms): 12 s on 4 vCPUs (Intel Xeon).", "r²SCAN single point, 22 runs: from 11 s (8 atoms, 64 k-points, spin-polarised) to 72 s (8 atoms, 294 k-points, spin-polarised, light settings) on 4 vCPUs (Intel Xeon), summing to 12 min.", "r²SCAN single point, 26 runs (spin-polarised): from 5 s (16 atoms, 160 k-points, light settings) to 46 s (16 atoms, 144 k-points, light settings) on 16 vCPUs, summing to 7.2 min.", "r²SCAN relaxation, 8 runs: from 6 s (8 atoms, 288 k-points, 5 steps) to 57 s (16 atoms, 400 k-points, spin-polarised, 4 steps) on 16 vCPUs, summing to 2.5 min.", "r²SCAN single point with band energies (16 atoms, 352 k-points, bands at 166 k-points, spin-polarised): 76 s on 16 vCPUs (Intel Xeon).", "Together these used 3.8 vCPU-hours."]}}